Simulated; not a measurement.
{"formula": "SnGeSe2", "space_group": "Pmc2_1", "property": "spontaneous polarisation and its reversal", "method": {"name": "r²SCAN+rVV10, with a search for a non-polar structure from which the Berry phase could be followed, at 0 K", "program": "The DFT code, with our own scripts for that search", "known_error": "The error of these figures isn't known, since our tests against measurement counted no such run."}, "notes": ["Of six far references that were found, DFT was given only the two that a learned potential, PET-OMat, chose after relaxing each itself. No value here is the potential's.", "References were sought only in the crystal's primitive cell. An antipolar order that needs a larger cell wasn't tried, and could lie far lower, even below the crystal.", "The search can miss a real ferroelectric, as in our tests it did NaNO₂, which reverses by turning its groups.", "The values leave out spin–orbit coupling."], "caution": "Some of these results are doubtful; see the notes after them.", "values": {"spontaneous_polarisation_μC_per_cm2": null, "switching_barrier_upper_bound_meV_per_atom": null, "polar_well_depth_upper_bound_meV_per_atom": null, "ideal_switching_field_upper_bound_MV_per_cm": null}, "structure": {"cell": {"a": 3.951, "b": 4.58, "c": 11.187}, "sites": [["Sn", "2a", 0, 0.1354, 0], ["Ge", "2b", 0.5, 0.3762, 0.2366], ["Se", "2a", 0, 0.261, 0.7542], ["Se", "2b", 0.5, 0.2692, 0.4585]], "relaxed_in": "r²SCAN+rVV10", "starting_structure": "a calculated one from the Materials Project"}, "ground_state": {"method": "r²SCAN+rVV10", "program": "dft", "energy_above_hull_meV_per_atom": 21, "magnetic_order": "none"}, "notes_on_the_results": {"notes": ["This run failed a check, so its figures are only in these notes, as calculated, and aren't given as values. The non-polar structure that was found is so distant that, without a firm path to it, it says little of the polar well.", "No polarisation or barrier is given. The reference is a non-polar structure halfway to the reversed crystal, but it has no gap, or one under 0.15 eV, in r²SCAN+rVV10 (whose gaps are usually too narrow). Each atom is taken straight to a nearby place of its kind in the reversed copy, so routes on which a group turns far, and most on which layers slide, aren't tried.", "Relaxed with its symmetry held, the reference has space group Pmma, and came out 63.5 meV per atom above the crystal.", "With its own axes and origin, it has a = 11.675 Å, b = 4.056 Å and c = 4.232 Å, with Sn at 2a (0, 0, 0), Ge at 2f (0.25, 0.5, 0.4517), Se at 2d (0, 0.5, 0.5) and Se at 2e (0.25, 0, 0.0465).", "Another reference, in space group Cmcm, lies 65.9 meV per atom above the crystal. It gives no polarisation, since it has no gap, or one under 0.15 eV, in r²SCAN+rVV10 (whose gaps are usually too narrow).", "The search found only far references, which take a large shear, or a shift of over 1.2 Å for some atom or 0.56 Å as a root mean square. A real crystal may well not switch by so long a route.", "The remaining notes are on the crystal's structure and ground state.", "At its size, the gap in r²SCAN+rVV10 is typically 20 to 40% too narrow, by our tests, and can be under half the real one."]}, "run_times": {"this_property": ["The learned potential PET-OMat, screening of polarisation-switching paths (8 atoms, 6 paths): 23 s on 4 vCPUs (AMD EPYC).", "r²SCAN+rVV10 relaxation, 5 runs (8 atoms): from 12 s (196 k-points, 6 steps) to 29 s (100 k-points, 5 steps) on 16 vCPUs (AMD EPYC), summing to 84 s.", "r²SCAN+rVV10 single point (8 atoms, 432 k-points): 34 s on 4 vCPUs (Intel Xeon).", "r²SCAN+rVV10 single point with band energies, 2 runs (8 atoms, 128 k-points): 15 s (bands at 131 k-points) and 29 s (bands at 651 k-points) on 16 vCPUs (AMD EPYC).", "r²SCAN+rVV10 single point with band energies, 2 runs (8 atoms, 128 k-points): 16 s (bands at 29 k-points) and 19 s (bands at 30 k-points) on 4 vCPUs (AMD EPYC).", "Together these used 40 vCPU-minutes."]}}